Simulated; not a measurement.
{"formula": "SrBiMn2O6", "space_group": "Cm", "property": "magnetic moments under pressure", "method": {"name": "r²SCAN+U (U = 1.7 eV on Mn), from cells of slightly less and more volume with the shape and atoms relaxed, at 0 K", "program": "dft", "known_error": "In our tests of r²SCAN on three strongly magnetic metals, the net moment's fall with pressure was within 12% of the measured one in two of them, but three times too small in YFe₂, and in 29 crystals whose d ln m/d ln V was 1 or more, another meta-GGA found no magnetic order in half, and typically differed by a factor of two in the rest."}, "notes": ["The values leave out spin–orbit coupling.", "The remaining notes are on the crystal's structure and ground state.", "r²SCAN+U can choose the wrong magnetic order, or give one to a crystal that really has none."], "caution": "The crystal's structure or ground state is in some doubt; see the notes after the results.", "values": {"log_moment_slope_with_log_volume": 0.47, "hydrostatic_bulk_modulus_GPa": 141}, "structure": {"cell": {"a": 7.755, "b": 7.715, "c": 5.49, "beta": 134.46}, "sites": [["Sr", "2a", 0, 0, 0], ["Bi", "2a", 0.4357, 0, 0.9472], ["Mn", "4b", 0.0085, 0.2541, 0.5044], ["O", "2a", 0.0188, 0, 0.5384], ["O", "2a", 0.542, 0, 0.4998], ["O", "4b", 0.273, 0.2166, 0.5249], ["O", "4b", 0.2745, 0.2392, 0.0101]], "relaxed_in": "r²SCAN+U (U = 1.7 eV on Mn)", "starting_structure": "a calculated one from the Materials Project"}, "ground_state": {"method": "r²SCAN+U", "program": "dft", "energy_above_hull_meV_per_atom": 10, "magnetic_order": "ferromagnetic"}, "notes_on_the_results": {"notes": ["With 2% less and more volume (steps of 0.02 in ln V), and the shape and atoms relaxed, in the same magnetic order, the pressure changes by +2.97 and −2.67 GPa, which is a bulk modulus of 141 GPa. Each 1% of volume changes a by 0.40%, b by 0.28% and c by 0.29%, and the angles too.", "The integral of the spin density's size, which is 0.79 μB per atom, changes by −0.91% when squeezed and by +0.97% when stretched, so d ln m/d ln V is 0.47. The net moment doesn't change.", "The remaining notes are on the crystal's structure and ground state.", "The crystal's relaxation began in space group P1 with 20 atoms in the primitive cell, and ended within 0.03 Å of the higher symmetry of space group Cm.", "The crystal comes out as a metal with its U, which suits insulators: a U favours moments, and an order of charges or orbitals that would open a gap can be missed."]}, "run_times": {"this_property": ["r²SCAN+U relaxation in a fixed cell, 9 runs (20 atoms, 432 k-points, spin-polarised): from 3.0 min (3 steps) to 9.4 min (5 steps) on 16 vCPUs, summing to 51 min."]}}